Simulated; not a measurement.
{"formula": "ScAl7N8", "space_group": "Cm", "property": "surface energy and band edges", "of": {"face": "(1 1 0)", "terminations": ["ScAl, with 2 N at 1.13 Å beneath it as cut", "2 Al, with 2 N at 0.52 Å and 2 N at 0.95 Å beneath it as cut"]}, "method": {"name": "r²SCAN on a slab, with HSE06 for the band edges that are marked so", "program": "dft", "known_error": "We haven't tested such a face's values against measurement."}, "notes": ["The surface stress is rough: in our test on one face of a metal, it went from 0.8 to 1.9 N/m with the mesh and the thickness.", "The cut breaks 11.1 Al–N (1.91 to 1.93 Å) and 5.5 Sc–N (2.02 to 2.07 Å) bonds per nm², for the two new faces together.", "The slab's two sides differ, so its energy and stress are their means, and any pair of numbers is in the order of the terminations.", "The slab is bare and stoichiometric. A learned potential (PET-OMat) chose its cut and starting positions, from which r²SCAN relaxed it, with its middle held. A reconstruction may have been missed.", "The remaining notes are on the crystal's structure and ground state.", "The gap in r²SCAN is typically 20 to 30% too narrow, by our tests."], "caution": "Some of these results are doubtful; see the notes after them.", "structure": {"cell": {"a": 10.037, "b": 6.321, "c": 7.426, "beta": 132.42}, "sites": [["Sc", "2a", 0, 0, 0], ["Al", "2a", 0.0914, 0, 0.6677], ["Al", "2a", 0.5068, 0, 0.0055], ["Al", "2a", 0.5827, 0, 0.6645], ["Al", "4b", 0.2544, 0.253, 0.5017], ["Al", "4b", 0.3413, 0.2476, 0.1728], ["N", "2a", 0.2063, 0, 1.0004], ["N", "2a", 0.2828, 0, 0.6683], ["N", "2a", 0.7004, 0, 0.0034], ["N", "2a", 0.762, 0, 0.6476], ["N", "4b", 0.0329, 0.2643, 0.1804], ["N", "4b", 0.4455, 0.2523, 0.5033]], "relaxed_in": "r²SCAN", "starting_structure": "an ordered model of a disordered alloy, made by putting other elements into a structure from the Materials Project or the Crystallography Open Database and relaxing it with the learned potential PET-OMat", "slab": {"atoms": 80, "thickness_A": 24.0, "surface_cell": {"a": 5.93, "b": 6.33, "gamma": 74.5}}}, "values": {"mean_surface_energy_J_per_m2": 2.98, "ionisation_energy_eV": null, "electron_affinity_eV": null, "mean_tensile_surface_stress_averaged_over_directions_N_per_m": 0.6, "outer_atoms_move_out_from_slab_middle_A": [{"Al": -0.35, "Sc": -0.11}, {"Al": -0.35}]}, "ground_state": {"method": "r²SCAN", "program": "dft", "energy_above_hull_meV_per_atom": 84, "magnetic_order": "none"}, "notes_on_the_results": {"notes": ["Once relaxed, the slab seems to have an electric field inside, which tilts its levels from one face to the other. So its levels are unreliable, and aren't given as values.", "Relaxing forms new Al–N bonds of 2.01 Å in place of severed ones.", "It moves Al atoms by up to 1.1 Å, so the values are of a face that has rearranged, and may no longer end as it was cut.", "The slab has no gap, because its faces have states of their own or charge passes between them. Moments or a larger reconstruction could open a gap and lower the energy."]}, "run_times": {"this_property": ["The learned potential PET-OMat, first guess at the structure, which DFT may not use (16 atoms): 8 s on 4 vCPUs (Intel Xeon).", "The learned potential PET-OMat, screening and relaxations of candidate slabs, 4 runs (at most 128 atoms): from 62 s (1 face) to 7.9 min (14 faces) on 16 vCPUs (Intel Xeon), summing to 13 min.", "r²SCAN single point, 16 runs: from 10 s (48 atoms, 16 k-points, cell with vacuum) to 3.8 min (80 atoms, 90 k-points, cell with vacuum) on 16 vCPUs (AMD EPYC), summing to 16 min.", "r²SCAN single point, 7 runs: from 11 s (16 atoms, 80 k-points) to 55 s (64 atoms, 8 k-points, cell with vacuum) on 4 vCPUs, summing to 2.6 min.", "r²SCAN relaxation in a fixed cell (32 atoms, 9 k-points, cell with vacuum, 5 steps): 40 s on 4 vCPUs (Intel Xeon Platinum 8259CL).", "r²SCAN relaxation in a fixed cell, 6 runs (cell with vacuum): from 17 s (48 atoms, 9 k-points, 5 steps) to 2.4 min (80 atoms, 42 k-points, 5 steps) on 16 vCPUs (AMD EPYC), summing to 4.9 min.", "r²SCAN single point with band energies, 2 runs (cell with vacuum): 34 s (48 atoms, 16 k-points, bands at 24 k-points) and 59 s (96 atoms, 8 k-points, bands at 17 k-points) on 16 vCPUs (AMD EPYC).", "r²SCAN single point with band energies, 2 runs (16 atoms, bands at 1 k-point): 6 s (32 k-points) and 7 s (45 k-points) on 4 vCPUs (AMD EPYC).", "HSE06 single point with band energies (16 atoms, 32 k-points, bands at 3 k-points): 11 s on 16 vCPUs (AMD EPYC).", "HSE06 single point, 3 runs (cell with vacuum): from 1.9 min (32 atoms, 9 k-points) to 20 min (48 atoms, 16 k-points) on 16 vCPUs (AMD EPYC), summing to 30 min.", "Together these used 18 vCPU-hours.", "These runs were for 5 cuts of its faces together."]}}